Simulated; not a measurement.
{"formula": "C26H28CdN4O8", "space_group": "P-1", "property": "spin–orbit splittings at the band edges", "method": {"name": "r²SCAN with spin–orbit coupling", "program": "dft", "known_error": "In our tests on 11 semiconductors with no atom heavier than tellurium, r²SCAN's split-off energies were typically 5% under the measured ones (in Carrier and Wei, arXiv:cond-mat/0403409), while its gaps are usually too narrow, and its spin splittings have had only one test against measurement (Sakano et al., arXiv:1205.3005)."}, "notes": ["The bands, and so the gap, were made self-consistent with spin–orbit coupling, with no atom moved.", "The crystal has an inversion, which with time reversal keeps every level twofold, so no band's spins are split.", "Coordinates of k are in the reciprocal axes of the conventional cell.", "The remaining notes are on the crystal's structure and ground state.", "The gap in r²SCAN+rVV10 is typically 20 to 30% too narrow, by our tests."], "values": {"r²SCAN_gap_without_the_coupling_eV": 2.94, "r²SCAN_gap_with_the_coupling_eV": 2.94, "valence_top_at": "zone-boundary point k = (0.5, 0, 0)", "conduction_bottom_at": "zone-boundary point k = (−0.5, 0.5, 0.5)", "valence_spin_splitting_meV": 0, "valence_spin_splitting_coefficient_α_eV_Å": 0, "conduction_spin_splitting_meV": 0, "conduction_spin_splitting_coefficient_α_eV_Å": 0}, "structure": {"cell": {"a": 7.337, "b": 8.698, "c": 11.028, "alpha": 95.07, "beta": 102.85, "gamma": 112.11}, "sites": [["N", "2i", 0.127, 0.2812, 0.994], ["N", "2i", 0.2772, 0.5604, 0.0555], ["H", "2i", -0.0084, 0.312, 0.2058], ["H", "2i", 0.0677, 0.4636, 0.4196], ["H", "2i", 0.0963, 0.1387, 0.7437], ["H", "2i", 0.2493, 0.3401, 0.2643], ["H", "2i", 0.2154, 0.0852, 0.4226], ["H", "2i", 0.2391, 0.3252, 0.5982], ["H", "2i", 0.2292, 0.6837, 0.453], ["H", "2i", 0.3393, 0.5319, 0.4568], ["H", "2i", 0.3161, 0.9326, 1.002], ["H", "2i", 0.3264, 0.6761, 0.1119], ["H", "2i", 0.3553, 0.0151, 0.8831], ["H", "2i", 0.3533, 0.1019, 0.6546], ["H", "2i", 0.4105, 0.6347, 0.6684], ["H", "2i", 0.4477, 0.7691, 0.8847], ["Cd", "1a", 0, 0, 0], ["C", "2i", 0.1507, 0.3972, 0.2149], ["C", "2i", 0.1819, 0.4104, 0.0873], ["C", "2i", 0.1727, 0.2748, 0.7737], ["C", "2i", 0.1908, 0.3511, 0.8948], ["C", "2i", 0.2093, 0.5592, 0.4092], ["C", "2i", 0.2518, 0.38, 0.6936], ["C", "2i", 0.2869, 0.5282, 0.9329], ["C", "2i", 0.3399, 0.048, 0.4576], ["C", "2i", 0.3405, 0.9819, 0.2316], ["C", "2i", 0.3486, 0.5562, 0.733], ["C", "2i", 0.3697, 0.6335, 0.8539], ["C", "2i", 0.4152, 0.0562, 0.5861], ["C", "2i", 0.424, 0.9916, 0.3705], ["O", "2i", 0.2156, 0.0477, 0.2005], ["O", "2i", 0.2009, 0.5608, 0.2803], ["O", "2i", 0.2478, 0.9524, 0.9206], ["O", "2i", 0.402, 0.9096, 0.154]], "relaxed_in": "r²SCAN+rVV10", "starting_structure": "a measured one from the Crystallography Open Database"}, "ground_state": {"method": "r²SCAN+rVV10", "program": "dft", "energy_above_hull_meV_per_atom": 161, "magnetic_order": "none"}, "notes_on_the_results": {"notes": ["Without the coupling, neither edge is a threefold level that lies clear of the other bands, so no split-off energy is given."]}, "run_times": {"this_property": ["r²SCAN single point, 2 runs (67 atoms): 13 s (18 k-points) and 21 s (60 k-points) on 16 vCPUs (AMD EPYC).", "r²SCAN single point with band energies, 3 runs (67 atoms, 18 k-points): from 21 s (bands at 30 k-points) to 61 s (bands at 47 k-points) on 16 vCPUs (AMD EPYC), summing to 2.0 min.", "r²SCAN+SOC single point with band energies (67 atoms, 18 k-points, with a search for the band edges over many further k-points): 43 s on 16 vCPUs (AMD EPYC).", "Together these used 52 vCPU-minutes."]}}